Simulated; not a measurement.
{"formula": "Y6AgZn5", "space_group": "Cmmm", "property": "orbital make-up of the electronic states", "method": {"name": "r²SCAN, with Löwdin's projections of the states", "program": "our DFT code", "known_error": "In our tests on 61 crystals, our DFT code and VASP agreed within 0.05 eV on a centre and 1 point on a share nine times in ten, but another choice of orbitals often changes a share by 10 to 60% of itself, and typically moves a centre by 0.1 eV, or by 0.3 for an early metal's d and 0.7 for a metal's p."}, "notes": ["Our DFT code projects the states on free atoms' orbitals, made orthogonal by Löwdin's method, and our own script averages over energy, so counts and shares are approximate.", "A shell's centre is the mean energy of the middle 80% of its filled states, over all its element's atoms, and its marks are the means around their 10% and 90% points. Its count includes its share of the bonds, so a formally empty shell has one too.", "In our tests against measurement (in arXiv:1505.05245 and arXiv:2007.11150), r²SCAN put the d states of Zn and Cd 1.6 to 3.2 eV too high.", "Energies are from the Fermi level, and states are counted down to −12 eV, or −17 for Y 4d and Zn 3d. A shell may have gaps between its marks, so its centre is a mean and needn't be a level. Weight in a distant band can pull a mark far out, and the centre too.", "Densities of states are of both spins, and are converged to about 5%, except beside narrow peaks and in dips. Those at the Fermi level are averaged over about 0.1 eV, so beside a steep edge they take in its tail.", "The rest of the states lies in shells that aren't named, such as most elements' outer s, or in no orbital, as between the atoms. Most metals' empty p shells aren't projected on, so their neighbours' counts and shares take in part of that weight.", "The d shell of Y is wide enough to take in part of the neighbours' states, so its weight in the filled states and at the Fermi level can be too high."], "structure": {"cell": {"a": 5.051, "b": 15.152, "c": 7.17}, "sites": [["Y", "4k", 0, 0, 0.2538], ["Y", "8n", 0, 0.332, 0.252], ["Ag", "2b", 0.5, 0, 0], ["Zn", "2c", 0.5, 0, 0.5], ["Zn", "4i", 0, 0.1681, 0], ["Zn", "4j", 0, 0.167, 0.5]], "relaxed_in": "r²SCAN", "starting_structure": "a calculated one from the Alexandria database"}, "values": {"filled_shells": {"Y 4d": {"electrons_per_atom": 2.4, "centre_eV": -1.77, "lower_mark_eV": -4.8, "upper_mark_eV": -0.2}, "Ag 4d": {"electrons_per_atom": 9.7, "centre_eV": -5.3, "lower_mark_eV": -5.5, "upper_mark_eV": -4.8}, "Zn 3d": {"electrons_per_atom": 9.9, "centre_eV": -7.21, "lower_mark_eV": -7.3, "upper_mark_eV": -7.1}}, "states_at_the_fermi_level_per_eV_per_atom": 0.8, "mean_states_per_eV_per_atom_in_ranges_from_the_fermi_level": {"−1.5 to 0 eV": 0.67, "−0.3 to 0 eV": 0.73, "0 to 0.3 eV": 0.94, "0 to 1.5 eV": 0.72}, "shares_at_the_fermi_level_percent": {"Y 4d": 74, "Zn 3d": 1, "Ag 4d": 1, "the rest": 24}, "states_at_the_fermi_level_per_eV_per_atom_of_its_element": {"Y 4d": 1.19, "Ag 4d": 0.074, "Zn 3d": 0.018}}, "ground_state": {"method": "r²SCAN", "program": "our DFT code", "energy_above_hull_meV_per_atom": 2, "magnetic_order": "none"}, "notes_on_the_results": {"notes": ["Within 1.5 eV of the Fermi level the density of states, per eV and atom and averaged over about 0.1 eV, is highest (1.20) at +1.45 eV. Within 1.5 eV of the Fermi level it is lowest (0.18) at +0.85 eV."]}, "run_times": {"this_property": ["Our DFT code, r²SCAN single point with density of states (12 atoms, 320 k-points, 1,764-point k-mesh for the density of states): 49 s on 16 vCPUs (AMD EPYC)."]}}